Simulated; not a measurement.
{"formula": "FeNiPd6", "space_group": "P4/mmm", "property": "magnetic ground state among collinear orders", "method": {"name": "r²SCAN", "program": "dft", "known_error": "On metals of V to Ni other than oxides and halides in our tests, it told rightly whether a magnet has a net moment or is an antiferromagnet in 82 of 96, made strong magnets' net moments 14% too large on average, and gave moments to 13 of 22 that have no magnetic order. Its competing phases and elements may have used any of our builds. Put on one zero, their energies agreed within 0.13 meV per atom in nine of ten, but about one magnetic run in fifty ended in another state."}, "notes": ["The moments are spins alone, and a site's is that within a sphere whose radius is about 0.4 of its atom's shortest bond.", "A label such as Pd1 counts that element's sites, in the structure's order.", "Moments that are too large can reverse the polarisation's sign, as they do in iron.", "r²SCAN puts the magnetic metals Cr, Fe and Co too low in energy beside many of their compounds, so one that has been made can seem unstable, most of all where that element is among its competing phases.", "In our tests r²SCAN made most magnetic metals' net moments too large, a few by over half. A weak moment can be several times too large, and even a large one may not be real."], "caution": "Some of these results are doubtful; see the notes after them.", "values": {"magnetic_order": "ferromagnetic", "kind_of_order_is_decided_in_this_method": true, "net_moment_μB_per_formula_unit": 6.47, "magnetisation_T": 0.66, "site_moments_μB": {"Fe": 3.56, "Ni": 1.16, "Pd1": 0.34, "Pd2": 0.34}, "spin_polarisation_at_fermi_level_percent": -61, "list_of_orders": [{"order": "parallel spins", "energy_meV_per_magnetic_atom": 0}, {"order": "spins opposed in none of the Fe–Fe pairs at 3.83 Å and 1/4 at 5.45 Å", "energy_meV_per_magnetic_atom": 26}, {"order": "spins opposed in none of the Fe–Fe pairs at 3.83 Å and half at 5.45 Å", "energy_meV_per_magnetic_atom": 48}, {"order": "spins opposed in all of the Fe–Fe pairs at 3.83 Å and all at 5.45 Å", "energy_meV_per_magnetic_atom": 64}]}, "structure": {"cell": {"a": 5.457, "c": 3.833}, "sites": [["Fe", "1a", 0, 0, 0], ["Ni", "1c", 0.5, 0.5, 0], ["Pd", "2f", 0, 0.5, 0], ["Pd", "4k", 0.2491, 0.2491, 0.5]], "relaxed_in": "r²SCAN", "starting_structure": "a calculated one from the Alexandria database"}, "ground_state": {"method": "r²SCAN", "program": "dft", "energy_above_hull_meV_per_atom": 45}, "notes_on_the_results": {"notes": ["By their coarse meshes of k-points, the list's energies can be several meV off.", "The polarisation is averaged over about 0.1 eV, and is negative since it favours the minority spin.", "This is the lowest state found from nine collinear starts. The list's distances and energies, per Fe or Ni atom, are from rougher runs with fewer k-points, on the structure relaxed from parallel spins. With the two compared states relaxed and with the full k-points, the best other state of short period (spins opposed in none of the pairs at 3.83 Å and half at 5.45 Å) lies 47 meV per Fe or Ni atom higher. An order that turns over less often, as with two layers up and two down, or unevenly, as with one spin in four, lies closer to parallel spins, at +25 meV per Fe or Ni atom with the full k-points, but isn't counted as the best other state. The list leaves out further states, from +76 up."]}}